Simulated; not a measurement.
{"material": "amorphous Ge₂₀As₁₉Se₃₇S₂₄", "nominal_atomic_percent": {"As": 19.0, "Ge": 20.0, "S": 24.0, "Se": 37.0}, "how_its_cells_were_made": "A learned potential (a NEP) cooled 6 melts of about 100 atoms (starting temperature 1200 K) at 0.7 K/ps, under 0.3 GPa, and another, PET-MAD, annealed them. VASP, in r²SCAN+rVV10 without spin, then relaxed each glass's atoms and volume at 0 K. The melts were cooled under a load, which was chosen to bring six trial glasses near their measured densities. So fast a quench leaves more disorder than a real glass has, and the composition may really crystallise or unmix.", "cell": "Number 5 of 6. One cell's values scatter about the glass's.", "atoms_in_the_cell": {"As": 18, "Ge": 19, "S": 23, "Se": 36}, "structure": {"method": "A learned potential's quench, last relaxed in r²SCAN+rVV10 by our DFT code.", "cubic_cell_side_angstrom": 14.02, "positions_angstrom": {"As": [[3.82, 2.76, 1.08], [0.04, 5.65, 3.32], [11.95, 1.42, 2.66], [3.83, 13.62, 3.6], [11.91, 12.92, 11.02], [13.85, 8.89, 10.24], [0.39, 0.87, 4.78], [4.45, 10.6, 2.39], [7.73, 9.38, 1.85], [8.72, 4.97, 12.97], [9.74, 6.64, 6.71], [3.24, 5.05, 12.81], [10.02, 9.02, 5.31], [8.09, 1.56, 6.11], [3.86, 6.94, 4.4], [2.21, 2.85, 12.11], [13.43, 10.63, 8.41], [5.48, 3.6, 2.79]], "Ge": [[7.6, 8.13, 12.31], [7.11, 2.39, 13.91], [6.09, 5.51, 7.23], [0.45, 4.86, 9.52], [8.71, 1.84, 2.78], [2.04, 1.74, 8.78], [8.22, 10.02, 7.73], [13.02, 2.23, 10.66], [6.35, 11.16, 10.45], [0.07, 7.26, 6.87], [1.67, 12.89, 7.0], [12.19, 10.55, 12.95], [10.74, 10.35, 2.48], [2.82, 4.41, 6.45], [3.68, 7.69, 9.44], [8.09, 13.52, 8.45], [4.56, 9.56, 13.1], [2.42, 7.38, 1.33], [11.42, 4.25, 1.16]], "S": [[6.55, 1.71, 3.42], [10.58, 12.06, 12.65], [10.92, 4.43, 12.99], [6.09, 10.34, 8.4], [13.05, 2.75, 1.13], [7.96, 9.91, 5.53], [8.59, 7.94, 0.29], [9.26, 1.34, 8.11], [0.14, 3.83, 11.82], [8.88, 1.2, 0.66], [8.97, 11.24, 1.44], [9.8, 8.34, 3.11], [5.91, 10.67, 0.51], [6.78, 4.27, 1.09], [8.0, 10.21, 11.62], [3.23, 3.11, 10.08], [3.3, 0.27, 7.73], [5.57, 6.37, 9.2], [7.76, 3.18, 11.92], [2.84, 4.83, 4.27], [5.41, 7.63, 12.4], [13.11, 5.85, 5.47], [0.57, 0.7, 10.09]], "Se": [[0.96, 3.09, 7.06], [6.6, 13.74, 6.64], [3.12, 12.48, 1.64], [13.94, 11.74, 11.9], [8.72, 6.47, 11.08], [2.18, 1.45, 2.08], [2.46, 6.71, 7.27], [11.84, 8.65, 11.55], [9.46, 0.33, 4.45], [5.78, 11.89, 3.81], [5.18, 1.08, 13.95], [2.37, 9.34, 13.97], [12.12, 3.63, 9.1], [13.53, 13.79, 6.8], [12.29, 6.36, 1.82], [9.67, 11.78, 8.35], [11.3, 11.26, 4.51], [13.55, 9.46, 6.28], [6.94, 13.46, 10.53], [11.74, 0.98, 12.17], [12.93, 6.95, 8.99], [4.16, 11.1, 11.37], [12.71, 10.1, 1.19], [8.34, 4.83, 7.46], [2.24, 6.56, 11.16], [9.62, 8.25, 8.47], [9.84, 3.98, 2.95], [1.73, 11.19, 8.65], [2.15, 12.21, 4.78], [13.5, 13.63, 2.93], [4.62, 6.87, 2.09], [12.63, 2.54, 4.67], [6.14, 6.68, 5.15], [1.41, 5.52, 0.3], [4.87, 3.43, 7.01], [0.99, 7.91, 3.17]]}}, "density": {"method": "The volume that VASP's r²SCAN+rVV10 gave after the learned potential's quench.", "known_error": "It was about 4% under the measured density in 32 chalcogenide glasses and films.", "g_per_cm3": 3.8}, "thermal_conductivity": {"method": "Calculated by the harmonic theory of Allen and Feldman, in r²SCAN+rVV10 without spin, by our plane-wave PAW DFT code. That relaxed the cell's atoms again at its volume, to 0.003 eV/Å, and found its force constants by perturbation theory, at 300 eV and Γ. They were interpolated to 4×4×4 wavevectors, with the long-ranged forces of the Born charges. A mode's diffusivity sums its couplings to the others by the heat flux, and we gave that sum's delta function a Gaussian's standard deviation of 0.49 meV, which is four spacings of the lower half of the modes. The modes have Bose–Einstein statistics, and the structure is frozen at every temperature. Anharmonicity, the long free paths of sound waves, any electrons' heat and a film's interfaces are left out.", "known_error": "It usually reads low, and it failed its check on changes. For about 35 chalcogenide glasses and films at room temperature, it gave a median of about 0.75 of the measured value, and 0.6 to 1.15 for eight in ten. Most bulk selenides read about 0.7, as did Ge₂Sb₂Te₅, the best-measured film, while one laboratory's films and two Te-rich glasses mostly read high. It followed the changes among bulk Ge–Ga–Se glasses, but among like tellurides it did worse than assuming none. Other temperatures are unchecked, and many such glasses soften or crystallise below 600 K.", "at_300_k_w_per_m_k": 0.162, "along_x_y_and_z_at_300_k_w_per_m_k": [0.134, 0.154, 0.199], "by_temperature_w_per_m_k": {"100 K": 0.141, "150 K": 0.153, "200 K": 0.158, "250 K": 0.161, "300 K": 0.162, "400 K": 0.164, "500 K": 0.165, "600 K": 0.165}}, "dielectric_response": {"method": "Perturbation theory in r²SCAN+rVV10 by our DFT code, on one shifted k-point, with the ions' part from the harmonic modes at Γ. One soft mode can dominate that part in a cell.", "known_error": "These weren't checked against measurements, and defect levels in a quenched cell's gap can inflate them. In 99 chalcogenide cells the electronic constant was a median 6% above that of a method in VASP, and the static one 9%.", "electronic_dielectric_constant": 6.84, "static_dielectric_constant": 13.4, "mean_born_charges_e": {"As": 1.77, "Ge": 2.55, "S": -1.47, "Se": -1.29}}, "run_times": ["r²SCAN+rVV10 relaxation, perturbation theory with a field and Allen–Feldman sums in our DFT code (96 atoms): 883 s on 16 vCPUs (AMD EPYC)."]}